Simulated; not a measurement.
{"formula": "AmIF", "space_group": "P4/nmm", "property": "Bader charges", "method": {"name": "r²SCAN+rVV10, with Bader's analysis of the density", "program": "our DFT code", "known_error": "In our tests on over 100 crystals, our DFT code's and VASP's mean charges of an element differed by 0.01 e in the median, and by about 0.3 e at most, in perchlorates, where our DFT code's match a calculation with all the electrons."}, "notes": ["A Bader charge is not an oxidation state: in a salt it's usually smaller, and in an alloy it also counts how the atoms share the space.", "Our own script averages the atoms' charges, and gives any maximum of the density on a bond between two like atoms of a non-metal or metalloid to those atoms.", "The values leave out spin–orbit coupling.", "The remaining notes are on the crystal's structure and ground state.", "Nearly all the compounds of Am from which the hull is built are copies of like elements' compounds, so a missing competing phase is likelier than usual.", "In our tests against measurement, r²SCAN bound trivalent americium too weakly, by about 0.8 eV for each Am atom, and tetravalent by 0.4. So it can make americium divalent where it really isn't.", "r²SCAN puts the filled 5f levels of americium too high and the empty ones too low, so the real gap may be much wider than r²SCAN's, as it was by 1.5 to 2 eV in our tests of three dioxides.", "With spin–orbit coupling a gap in r²SCAN+rVV10 is usually too narrow, so it needn't be nearer the real one than the gap without.", "r²SCAN+rVV10 can choose the wrong magnetic order, or give one to a crystal that really has none."], "values": {"mean_charges_e": {"Am": 1.55, "I": -0.71, "F": -0.84}, "mean_basin_volumes_Å3": {"Am": 22.0, "I": 41.6, "F": 12.7}}, "structure": {"origin_choice": 2, "cell": {"a": 4.211, "c": 8.593}, "sites": [["Am", "2c", 0.25, 0.25, 0.1639], ["I", "2c", 0.25, 0.25, 0.663], ["F", "2a", 0.75, 0.25, 0]], "relaxed_in": "r²SCAN+rVV10", "starting_structure": "a calculated one, made by putting other elements into a structure from the Materials Project or the Crystallography Open Database, with its cell estimated from like compounds, by learned potentials and a fit to DFT's volumes"}, "ground_state": {"method": "r²SCAN+rVV10", "program": "our DFT code", "energy_above_hull_meV_per_atom": 0, "magnetic_order": "antiferromagnetic"}, "run_times": {"this_property": ["Our DFT code, r²SCAN+rVV10 single point with Bader charges (12 atoms, 150 k-points, spin-polarised): 14 s on 16 vCPUs (AMD EPYC)."]}}